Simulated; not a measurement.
{"formula": "TaS2", "space_group": "R3m", "property": "pair of antisites", "of": {"defect": "S and Ta on each other's sites", "charge": 0}, "method": {"name": "r²SCAN+rVV10 supercell, relaxed in a fixed cell", "program": "dft", "known_error": "It wasn't checked against measurement; in our tests larger cells changed it by up to 0.52 eV, and may change it by more where the two atoms aren't neighbours or leave their sites."}, "notes": ["An element's sites are numbered in the order in which the structure lists them.", "The values leave out spin–orbit coupling.", "The remaining notes are on the crystal's structure and ground state.", "The magnetic orders were compared without spin–orbit coupling, which is strong on Ta, and can change which is lowest."], "caution": "The crystal's structure or ground state is in some doubt; see the notes after the results.", "structure": {"cell": {"a": 3.327, "c": 18.452}, "sites": [["Ta", "3a", 0, 0, 0], ["S", "3a", 0, 0, 0.2491], ["S", "3a", 0, 0, 0.4178]], "relaxed_in": "r²SCAN+rVV10", "starting_structure": "a calculated one from the Materials Project"}, "values": {"energy_to_exchange_two_nearby_atoms_eV": null}, "ground_state": {"method": "r²SCAN+rVV10", "program": "dft", "energy_above_hull_meV_per_atom": 0, "magnetic_order": "ferromagnetic", "kind_of_order_is_decided_in_this_method": false}, "notes_on_the_results": {"notes": ["Its energy isn't settled. A pair that lies 0.57 eV above the cheapest fails a check. It changes the moments of atoms over 5.8 Å away by up to 0.4 μB, so the supercell has left the crystal's magnetic state. In a supercell of 48 atoms that repeats every 9.8 Å, the calculation gave 5.50 eV for the exchange of S2–Ta (2.47 Å). The cell's net moment changed by −4.99 μB. A lone swap's energy in this crystal may be very different, so nothing here counts as a value. A learned potential (PET-OMat) gave DFT its first guess. S1–Ta (2.47 Å) doesn't count, since on relaxing one of the two atoms goes back to its own site. But the exchange of S1–Ta (2.47 Å) then leaves another defect, with an atom of Ta 3.0 Å from the nearest Ta site. That takes only about 4.2 eV, on the relaxation's k-points and with no further check, so the crystal may disorder more easily than its swap suggests.", "The remaining notes are on the crystal's structure and ground state.", "The magnetic order is undecided, since the lowest states are too close to rank with confidence. DFT often gives a metal weak moments that the real one lacks, so this one's may not be real."]}, "run_times": {"this_property": ["The learned potential PET-OMat, relaxations of a supercell with an antisite pair, 2 runs (48 atoms, 2 defect positions): 32 to 91 s each on 16 vCPUs (AMD EPYC).", "r²SCAN+rVV10 relaxation in a fixed cell, 10 runs (48 atoms, 3×3×3 k-mesh, spin-polarised): from 2.9 min (7 steps) to 7.9 min (10 steps) on 16 vCPUs, summing to 56 min.", "r²SCAN+rVV10 single point, 17 runs (spin-polarised): from 30 s (3 atoms, 2,800 k-points) to 11 min (48 atoms, 175 k-points) on 16 vCPUs, summing to 49 min.", "r²SCAN+rVV10 single point (3 atoms, 432 k-points, spin-polarised): 7 s on 4 vCPUs (Intel Xeon).", "Together these used 28 vCPU-hours.", "Its runs, timed or not, include those on the perfect crystal."]}}